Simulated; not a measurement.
{"formula": "Sc2Hf3Zn2", "space_group": "R3m", "property": "optical response and colour of a metal", "method": {"name": "r²SCAN", "program": "dft", "known_error": "In our tests on 21 metals, its reflectance near 633 nm missed the measured one by 4 percentage points in the median, but by 19 to 28 in copper, TiN and AuAl₂, and in an earlier test by 38 in VN."}, "notes": ["The spectrum is that of independent particles, without local fields or spin–orbit coupling. The free electrons' damping isn't calculated, but taken as 0.1 eV. The transitions between bands are smeared by 0.1 eV, and their lifetimes, which would smooth peaks and dips, are left out.", "A reflectance is a flat surface's at normal incidence, and the colour is that of its mirror reflection in daylight. They and ε are means over polarisations. The film is free-standing and has that mean ε, and the sunlight is AM1.5G. The sphere is far smaller than the wavelength, and a value for a range is a mean over photon energy.", "The lowest plasmon is taken as the first energy at which ε₁ rises through zero with an ε₂ under 2, or under 5 if that zero is sharp. The strongest peak of energy loss can lie far higher. Over 8 eV ε₁ often grazes zero, so the plasmon can be many eV wide, and another zero could have counted. Its energy hasn't been tested against measurement."], "values": {"unscreened_plasma_energy_of_free_electrons_eV": 2.13, "least_unscreened_plasma_energy_over_polarisations_eV": 2.07, "polarisation_of_plasmon_and_onset": "none, as they are those of the mean ε", "lowest_plasmon_eV": 14.83, "interband_onset_eV": null, "reflectance_percent": {"450 nm": 55, "550 nm": 57, "633 nm": 55, "650 nm": 55}, "permittivity_at_633_nm": {"ε1": 3.6, "ε2": 25}, "interband_ε2": {"0.5 eV": 60, "0.75 eV": 48, "1 eV": 36, "1.25 eV": 28, "1.5 eV": 24, "2 eV": 25, "3 eV": 15, "5 eV": 7.1}, "colour_CIELAB": {"L*": 80, "a*": -1, "b*": 1, "C*": 2}, "sunlight_absorbed_by_an_opaque_piece_percent": 43, "daylight_through_a_10_nm_film_percent": 18, "width_of_hyperbolic_range_eV": 0.0, "absorption_of_a_small_sphere_in_water_um2_per_um3": {"400 to 700 nm": 13, "700 to 1350 nm": 4.7}, "mean_interband_ε2_from_800_to_2500_nm": 37}, "structure": {"cell": {"a": 4.814, "c": 21.206}, "sites": [["Sc", "3a", 0, 0, 0], ["Sc", "3a", 0, 0, 0.4293], ["Hf", "3a", 0, 0, 0.1657], ["Hf", "3a", 0, 0, 0.5737], ["Hf", "3a", 0, 0, 0.8399], ["Zn", "3a", 0, 0, 0.2961], ["Zn", "3a", 0, 0, 0.7077]], "relaxed_in": "r²SCAN", "starting_structure": "a calculated one from the Open Quantum Materials Database"}, "ground_state": {"method": "r²SCAN", "program": "dft", "energy_above_hull_meV_per_atom": 92, "magnetic_order": "none"}, "notes_on_the_results": {"notes": ["The free electrons' plasma energy is 2.13 eV (2.2 across c and 2.1 along c). The mean ε₁ first rises through zero at 0.17 eV, but with an ε₂ of 152 that is too damped to count as a plasmon. The lowest zero that is sharp, or has little loss, is the plasmon at 14.83 eV.", "Up to 8 eV, the mean ε₂ of the transitions between bands has a local peak of 6.2 at 6.6 eV. It is already over 1 at 0.3 eV, the lowest energy that is looked at, so no onset is given. A clear window, in which it stays under 1 just above the plasmon, is looked for only where the plasmon lies under 5 eV.", "At 633 nm, depending on the polarisation, it reflects 57% across c and 51% along c, a contrast of 6 points.", "The absorption of a small sphere of it in water has no strong, clear peak between 0.5 and 5 eV, but rises to 75 μm² per μm³ by 5 eV. The sphere's plasmon needs ε₁ near −3.5 and a small ε₂.", "From 5.83 eV to 6.61 eV, ε₁ is negative for one polarisation and positive for another, and that is the widest of several such stretches. But to count as hyperbolic it has to be larger in size than ε₂ in both, and no such range is 0.05 eV wide. Within that stretch it comes nearest at 6.08 eV, where ε is −1.9 + 4.7i across c and 1.5 + 5.3i along c."]}, "run_times": {"this_property": ["r²SCAN single point with independent-particle optics (7 atoms, 500 k-points, 130 bands, k·p interpolation between the k-points): 85 s on 4 vCPUs (Intel Xeon)."]}}